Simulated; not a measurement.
{"formula": "Ti4NbPd3", "space_group": "P4/mmm", "property": "plasma frequency and Fermi velocity", "method": {"name": "r²SCAN", "program": "The DFT code and BoltzTraP2 26.3.1", "known_error": "In our tests on 28 metals, its plasma frequencies missed the measured ones by 13% in the median and were mostly too high, most of all in the magnets Fe and FeSn, at 1.7 and 2.6 times the measured."}, "notes": ["BoltzTraP2 interpolated the bands from 3675 irreducible k-points. The sums over the Fermi surface are at 300 K, without spin–orbit coupling. The plasma frequency is Drude's, unscreened. All electrons are taken to have one mean free path λ, which isn't calculated. Correlations that make electrons heavier are left out.", "These are the figures of the magnetic order that is given, and can change much with that order.", "The remaining notes are on the crystal's structure and ground state.", "r²SCAN can give a metal moments that are too large, or that the real one lacks, and can choose the wrong order."], "values": {"plasma_frequency_eV": 2.98, "rms_fermi_velocity_1e5_m_per_s": 2.57, "resistivity_times_mean_free_path_1e-16_ohm_m2": 15.5, "lowest_plasma_frequency_eV": 2.18, "highest_plasma_frequency_eV": 3.31, "resistivity_times_mean_free_path_along_best_axis_1e-16_ohm_m2": 12.7, "resistivity_times_mean_free_path_along_worst_axis_1e-16_ohm_m2": 27.8}, "structure": {"cell": {"a": 3.277, "c": 11.998}, "sites": [["Ti", "2g", 0, 0, 0.1288], ["Ti", "2g", 0, 0, 0.3806], ["Nb", "1c", 0.5, 0.5, 0], ["Pd", "1d", 0.5, 0.5, 0.5], ["Pd", "2h", 0.5, 0.5, 0.2621]], "relaxed_in": "r²SCAN", "starting_structure": "a calculated one from the Alexandria database"}, "ground_state": {"method": "r²SCAN", "program": "dft", "energy_above_hull_meV_per_atom": 50, "magnetic_order": "antiferromagnetic"}, "notes_on_the_results": {"notes": ["The plasma frequency is 3.31 eV in the ab plane and 2.18 along c, with a root mean square of 2.98. On their own k-mesh, these sums have 0.83 states per eV and atom at the Fermi level.", "The resistivity times λ is 12.7 × 10⁻¹⁶ Ω m² in the ab plane and 27.8 along c, with a harmonic mean of 15.5."]}, "run_times": {"this_property": ["r²SCAN single point with band energies, 24 runs (16 atoms, 324 k-points, spin-polarised): from 26 s (bands at 40 k-points) to 92 s (bands at 345 k-points) on 16 vCPUs (AMD EPYC), summing to 30 min.", "BoltzTraP2, band interpolation and Boltzmann transport, 5 runs (16 atoms): from 4 s (24 bands, 87 irreducible k-points) to 20 s (24 bands, 1,380 irreducible k-points) on 4 vCPUs (AMD EPYC), summing to 43 s.", "BoltzTraP2, band interpolation and Boltzmann transport (16 atoms, 24 bands, 3,675 irreducible k-points): 85 s on 32 vCPUs (AMD EPYC).", "Together these used 8.7 vCPU-hours."]}}